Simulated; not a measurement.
{"formula": "MoTe2", "space_group": "R3m", "property": "point defect", "of": {"defect": "Te on Mo's site"}, "method": {"name": "HSE06 supercell at one k-point, with the atoms held where r²SCAN+rVV10 left them after a search in PBEsol, and corrected for its size", "program": "VASP 6.6.1, with our DFT code for the band gap and the permittivities, and pydefect 0.10.1 for the correction", "known_error": "This sort of defect wasn't checked systematically, but donors' levels deeper than 0.1 eV were 0.3 eV from measured ones on average, and anion vacancies' 0.5 eV."}, "notes": ["Charges from +2 to −4 were calculated, in a supercell of 48 atoms whose images lie 10.8 Å apart. There, at one mean-value k-point, away from Γ, VASP relaxed 27 defect structures with PBEsol, and then, with r²SCAN+rVV10, the best at each charge that the defect held. A relaxation stops, often at its first step in the second functional, once it is predicted to gain under 4 meV more in the first or 8 meV in the second, and that gain is counted. One that runs out of steps may have up to 50 meV left. The size correction (after Kumagai and Oba) uses a static permittivity of 9 to 20 by axis.", "Only the nearest neighbours are listed, so longer bonds may be left out.", "The remaining notes are on the crystal's structure and ground state.", "Without spin–orbit coupling, a narrow gap in r²SCAN+rVV10 of a compound of Sb, Te, Hg or Tl can be too wide as well as too narrow."], "caution": "Some of these results are doubtful; see the notes after them.", "values": {"host_band_gap_eV": 1.25, "stable_charges": null, "transition_levels": [{"charges": "+1/0", "above_valence_band_eV": null, "below_conduction_band_eV": null}, {"charges": "0/-1", "above_valence_band_eV": null, "below_conduction_band_eV": null}, {"charges": "-1/-2", "above_valence_band_eV": null, "below_conduction_band_eV": null}, {"charges": "-2/-3", "above_valence_band_eV": null, "below_conduction_band_eV": null}]}, "structure": {"cell": {"a": 3.546, "c": 21.336}, "sites": [["Mo", "3a", 0, 0, 0], ["Te", "3a", 0, 0, 0.2494], ["Te", "3a", 0, 0, 0.4174]], "relaxed_in": "r²SCAN+rVV10", "starting_structure": "a calculated one from the Alexandria database"}, "ground_state": {"method": "r²SCAN+rVV10", "program": "our DFT code", "energy_above_hull_meV_per_atom": 0, "magnetic_order": "none"}, "notes_on_the_results": {"notes": ["VASP then ran HSE06 on six of the defect's structures and on the perfect cell, with the atoms held. Those are the states that were stable in r²SCAN or might become so, and the hybrid hasn't tested any other charge. The valence-band top is the perfect cell's highest level, moved by r²SCAN's step from its k-point to the true top, and the gap of 1.2 eV is HSE06's by our DFT code. These values leave out spin–orbit coupling, which narrows the ground state's gap by 0.02 eV.", "A carrier is widely spread in the hybrid. In so small a cell its exchange with itself and the size correction then make its level too deep, so that isn't settled.", "As the Fermi level rises through the gap, the defect's charge seems to go from +1 to 0, then −1, then −2, then −3. (+1/0) isn't settled, and came out 0.39 eV above the valence-band top and 0.85 eV below the conduction-band bottom. (0/−1) isn't settled, and came out 0.40 eV above the valence-band top and 0.85 eV below the conduction-band bottom. (−1/−2) isn't settled, and came out 1.18 eV above the valence-band top and 0.07 eV below the conduction-band bottom. (−2/−3) isn't settled, and came out 1.20 eV above the valence-band top and 0.04 eV below the conduction-band bottom.", "Counting from the valence-band top, the study from r²SCAN+rVV10's energies, in the same gap, has (0/−1) at 0.58 eV; (−1/−2) at 1.08 eV.", "At a charge of +1, with one unpaired electron and 66% of the atoms' spin on three Mo and two Te, it has 5 Te at 2.83 to 3.35 Å and 2 Mo at 2.92 Å, where Mo had 6 Te at 2.72 Å (of which 1 Te is now 3.48 Å away), and lies 0.9 Å off the site. At a charge of 0, it has 6 Te at 2.83 to 3.37 Å and 2 Mo at 3.05 Å, where Mo had 6 Te at 2.72 Å, and lies 0.7 Å off the site. At a charge of −1, with one unpaired electron and 68% of the atoms' spin on four Mo, it has 6 Te at 2.83 to 3.37 Å and 2 Mo at 3.04 Å, where Mo had 6 Te at 2.72 Å, and lies 0.7 Å off the site. At a charge of −2, it has 6 Te at 2.83 to 3.34 Å and 2 Mo at 3.06 Å, where Mo had 6 Te at 2.72 Å, and lies 0.6 Å off the site. At a charge of −3, with one unpaired electron and 78% of the atoms' spin on six Mo, it has 5 Te at 2.83 to 3.45 Å and 2 Mo at 2.98 Å, where Mo had 6 Te at 2.72 Å (of which 1 Te is now 3.46 Å away), and lies 0.8 Å off the site.", "At a charge of −3 a carrier has a wide orbital, which in so small a cell gains up to 0.11 eV too much by exchange with itself, so it may be bound that much less.", "At a charge of −3 the host's own atoms have taken moments in the hybrid, which the runs without spin lack. That can make it far too stable, so these levels and energies can't be trusted. That near the conduction-band bottom, and at so high a charge, (−1/−2) and (−2/−3) may not lie in the gap at all, given the error of the correction for the cell's size. Not every starting structure settled in the search for a distortion that traps a hole at a charge of −2, so a lower state at a charge of −1 may have been missed."]}, "run_times": {"this_property": ["Our DFT code, r²SCAN single point, 2 runs (3 atoms): 6 s (196 k-points) and 7 s (578 k-points) on 4 vCPUs (AMD EPYC).", "Our DFT code, r²SCAN single point with band energies, 3 runs (3 atoms): from 7 s (196 k-points, bands at 95 k-points) to 7 s (256 k-points, bands at 4 k-points) on 4 vCPUs (AMD EPYC), summing to 21 s.", "Our DFT code, HSE06 single point with band energies (3 atoms, 256 k-points, bands at 4 k-points): 49 s on 16 vCPUs (AMD EPYC).", "Our DFT code, r²SCAN DFPT Γ-point phonons, permittivity and Born charges with their ground state (3 atoms, 338 k-points, further k-points of its own for the field's response): 42 s on 4 vCPUs (AMD EPYC).", "pydefect, finite-size charge corrections, 33 runs: 2 to 4 s each on 4 vCPUs, summing to 83 s.", "Its runs, timed or not, include those on the perfect crystal, and the semilocal search for the defect's structures."]}}